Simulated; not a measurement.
{"material": "Pt₃Sn on AlAs(001)", "family": "metallic compounds on III–V and II–VI semiconductors", "design": {"semiconductor": "AlAs", "face": "(001)", "contact": "Pt3Sn"}, "name": "Pt₃Sn on AlAs(001)", "semiconductor": "AlAs", "semiconductor_face": "(001)", "contact": "Pt3Sn", "contact_structure": "relaxed from COD 1523555", "contact_space_group": "Pm-3m", "spin": "none, so any magnetic order is left out", "terminating_element": null, "segregated_element": null, "method": "Periodic cells of alternating semiconductor and contact, each with two interfaces and its own orientation of the contact, which takes the strain. The learned potential PET-MAD chose each cell's endings and arrangement. Our DFT code then relaxed all but the semiconductor's middle in r²SCAN (PAW, 480 eV). A barrier joins r²SCAN's Fermi level to the bulk's HSE06 band edges through the electrostatic potential in that middle, with spin–orbit coupling in the valence edge. It and the interface energy are means of the cell's two interfaces. The interface energy is against the bulk semiconductor and the strained contact, whose strain energy is the learned potential's, at the chemical potentials given, which are in the middle of any range that is left free, and against the pure element for any added atoms. That with no reservoir has each cell at the potentials that favour it least, of those that the two crystals allow. A relaxation has settled once its forces are under 0.12 eV/Å and the next step promises under 0.03 eV, or once they are under 0.35 eV/Å and two steps have gained under 0.03 eV.", "check_against_measurements": {"summary": "This method failed its comparison with measurements on such contacts. Against 47 published barriers of cleanly laid contacts on III–V crystals, nearly all pure metals and two on an antimony-covered face, it was 0.30 eV off (root mean square), and 0.19 eV too low on average. The difference between two contacts on one crystal was 0.22 eV off, which is worse than the 0.17 eV of predicting none, though the difference between two semiconductors under one metal did beat that. These compounds, the ordered alloys and interface energies are unchecked. So these values are this method's, and aren't known to be a real contact's.", "properties": {}}, "notes": ["arsenic's chemical potential is against its layers as r²SCAN relaxed them, which lie much further apart than in grey arsenic", "every interface is clean and at 0 K; the search lets the outer 3 to 4 Å of each crystal mix, which for a reactive metal can take up most or all of the contact, as that may be only 11 Å thick", "the search is short and can miss the lowest arrangement, and the barriers have no image lowering or band bending", "the k-mesh is shifted to leave out the zone's centre, so states at a band's very edge aren't sampled; a negative barrier means that the Fermi level lies in the band, and its size is rough", "VASP supplied the band edges' small steps from the k-mesh to the true extrema, and the spin–orbit shift"], "caution": "Some of these results are doubtful; see the notes after them.", "electron_barrier_eV": 1.01, "hole_barrier_eV": 0.99, "hse06_band_gap_eV": 1.99, "interface_energy_J_per_m2": -0.01, "interface_energy_with_no_reservoir_J_per_m2": 0.77, "values_are": "means over the cells", "cells_without_a_result": 0, "barrier_standard_error_eV": 0.1, "barrier_standard_error_is": "from these cells' scatter", "chemical_potentials_against_the_elements_eV": {"Al": -0.63, "As": -0.63, "Pt": -0.28, "Sn": -0.85}, "cells": [{"contact_face": "(100)", "contact_strains_percent": [-0.3, -0.3], "area_angstrom2": 64.4, "formula": "Al35As28Pt44Sn12", "electron_barrier_eV": 0.81, "hole_barrier_eV": 1.18, "interface_energy_J_per_m2": -0.16, "k_mesh": [4, 4, 1], "largest_force_eV_per_angstrom": 0.06, "relaxation_settled": true, "thickest_mixed_layer_angstrom": 0.0, "contact_atoms": 56, "contact_atoms_over_3.6_angstrom_from_the_semiconductors": 37, "structure_from_the_learned_potential": {"lattice_angstrom": [[8.028, 0.0, 0.0], [0.0, 8.028, 0.0], [-2.017, -2.004, 35.907]], "species": ["Sn", "Sn", "Sn", "Sn", "Pt", "Pt", "Pt", "Pt", "Pt", "Pt", "Pt", "Pt", "Pt", "Pt", "Pt", "Pt", "Al", "Al", "Al", "Al", "Al", "As", "As", "As", "As", "Al", "Al", "Al", "Al", "As", "As", "As", "As", "Al", "Al", "Al", "Al", "As", "As", "As", "As", "Al", "Al", "Al", "Al", "As", "As", "As", "As", "Al", "Al", "Al", "Al", "As", "As", "As", "As", "Al", "Al", "Al", "Al", "As", "As", "As", "As", "Al", "Al", "Al", "Al", "As", "As", "As", "As", "Al", "Al", "Al", "Al", "Al", "Al", "Pt", "Pt", "Pt", "Pt", "Pt", "Pt", "Pt", "Pt", "Pt", "Pt", "Pt", "Pt", "Sn", "Sn", "Sn", "Sn", "Pt", "Pt", "Pt", "Pt", "Pt", "Pt", "Pt", "Pt", "Pt", "Sn", "Pt", "Sn", "Pt", "Sn", "Pt", "Sn", "Pt", "Pt", "Pt", "Pt", "Pt", "Pt", "Pt", "Pt"], "cartesian_positions_angstrom": [[4.02, 4.014, -13.833], [8.033, 8.029, -13.771], [8.032, 4.012, -13.791], [4.019, 8.027, -13.74], [1.95, 2.015, -13.879], [6.09, 2.015, -13.878], [1.95, 6.009, -13.878], [6.091, 6.011, -13.877], [1.987, 8.024, -11.816], [6.043, 8.024, -11.814], [5.966, 4.009, -11.805], [2.065, 4.009, -11.805], [4.014, 6.008, -11.763], [4.014, 2.009, -11.762], [8.03, 6.007, -11.608], [8.029, 2.008, -11.604], [8.028, 4.01, -10.219], [2.106, 6.074, -10.154], [5.922, 6.074, -10.154], [2.107, 1.949, -10.152], [5.922, 1.95, -10.152], [1.987, 4.012, -8.515], [6.036, 4.013, -8.516], [5.999, 8.026, -8.563], [2.03, 8.024, -8.563], [8.028, -0.002, -7.171], [4.014, 0.001, -7.138], [4.011, 4.015, -7.065], [8.026, 4.012, -7.004], [4.014, 6.036, -5.689], [4.014, 1.994, -5.69], [8.028, 6.055, -5.678], [8.028, 1.969, -5.678], [6.021, 2.007, -4.257], [6.021, 6.021, -4.257], [2.007, 2.007, -4.257], [2.007, 6.021, -4.257], [6.021, 4.014, -2.838], [6.021, 0.0, -2.838], [2.007, 4.014, -2.838], [2.007, 0.0, -2.838], [0.0, 0.0, -1.419], [0.0, 4.014, -1.419], [4.014, 0.0, -1.419], [4.014, 4.014, -1.419], [0.0, 2.007, 0.0], [0.0, 6.021, 0.0], [4.014, 2.007, 0.0], [4.014, 6.021, 0.0], [2.007, 6.021, 1.419], [2.007, 2.007, 1.419], [6.021, 6.021, 1.419], [6.021, 2.007, 1.419], [2.007, 0.0, 2.838], [2.007, 4.014, 2.838], [6.021, 0.0, 2.838], [6.021, 4.014, 2.838], [4.014, 4.014, 4.257], [4.014, 0.0, 4.257], [8.028, 4.014, 4.257], [8.028, 0.0, 4.257], [4.04, 6.02, 5.691], [3.988, 2.006, 5.692], [8.002, 6.02, 5.692], [8.054, 2.006, 5.691], [6.021, 2.008, 7.034], [2.007, 6.022, 7.034], [6.02, 6.024, 7.147], [2.006, 2.01, 7.147], [6.02, 3.954, 8.55], [2.006, 4.076, 8.551], [6.02, 0.062, 8.551], [2.006, 7.968, 8.551], [8.026, 4.024, 10.224], [4.013, 0.01, 10.224], [4.008, 4.026, 10.225], [8.022, 0.012, 10.225], [6.015, 2.02, 10.402], [2.002, 6.034, 10.402], [3.985, 2.018, 11.72], [7.998, 6.032, 11.719], [0.016, 2.02, 11.722], [4.031, 6.033, 11.721], [6.015, 4.084, 11.996], [6.016, 7.983, 11.994], [2.002, 3.969, 11.994], [2.001, 0.07, 11.996], [4.012, 4.021, 14.019], [8.021, 4.019, 14.019], [8.022, 0.012, 14.019], [4.011, 0.01, 14.019], [6.015, 2.017, 13.965], [2.002, 6.03, 13.958], [6.017, 6.032, 14.024], [2.003, 2.019, 14.02], [2.003, 0.008, 16.006], [4.001, 6.028, 16.018], [2.003, 4.021, 16.005], [4.015, 2.014, 16.027], [6.017, 0.009, 16.021], [8.032, 6.027, 16.018], [6.017, 4.02, 16.021], [8.017, 2.014, 16.028], [3.986, -0.002, 18.033], [2.003, 6.028, 18.059], [3.985, 4.029, 18.034], [2.003, 2.014, 18.05], [8.049, -0.003, 18.034], [6.017, 6.027, 18.028], [8.05, 4.029, 18.034], [6.017, 2.014, 18.035], [2.003, -0.011, 20.101], [4.012, 6.024, 20.067], [2.003, 4.034, 20.102], [4.005, 2.011, 20.038], [6.016, 0.001, 20.001], [8.02, 6.024, 20.068], [6.017, 4.022, 20.002], [8.027, 2.011, 20.038]]}, "structure_relaxed_in_r2scan": {"lattice_angstrom": [[8.028, 0.0, 0.0], [0.0, 8.028, 0.0], [-2.014, -1.997, 35.845]], "species": ["Sn", "Sn", "Sn", "Sn", "Pt", "Pt", "Pt", "Pt", "Pt", "Pt", "Pt", "Pt", "Pt", "Pt", "Pt", "Pt", "Al", "Al", "Al", "Al", "Al", "As", "As", "As", "As", "Al", "Al", "Al", "Al", "As", "As", "As", "As", "Al", "Al", "Al", "Al", "As", "As", "As", "As", "Al", "Al", "Al", "Al", "As", "As", "As", "As", "Al", "Al", "Al", "Al", "As", "As", "As", "As", "Al", "Al", "Al", "Al", "As", "As", "As", "As", "Al", "Al", "Al", "Al", "As", "As", "As", "As", "Al", "Al", "Al", "Al", "Al", "Al", "Pt", "Pt", "Pt", "Pt", "Pt", "Pt", "Pt", "Pt", "Pt", "Pt", "Pt", "Pt", "Sn", "Sn", "Sn", "Sn", "Pt", "Pt", "Pt", "Pt", "Pt", "Pt", "Pt", "Pt", "Pt", "Sn", "Pt", "Sn", "Pt", "Sn", "Pt", "Sn", "Pt", "Pt", "Pt", "Pt", "Pt", "Pt", "Pt", "Pt"], "cartesian_positions_angstrom": [[4.015, 4.01, -13.763], [8.029, 8.025, -13.543], [8.029, 4.01, -13.776], [4.015, 8.024, -13.563], [1.947, 1.888, -13.813], [6.083, 1.887, -13.813], [1.946, 6.133, -13.813], [6.084, 6.134, -13.812], [2.012, 8.024, -11.507], [6.018, 8.024, -11.506], [6.03, 4.01, -11.893], [2.0, 4.01, -11.893], [4.015, 5.97, -11.711], [4.015, 2.051, -11.71], [8.029, 6.014, -11.52], [8.029, 2.006, -11.52], [8.029, 4.011, -10.178], [2.14, 5.921, -10.127], [5.89, 5.921, -10.127], [2.14, 2.1, -10.127], [5.89, 2.101, -10.127], [2.001, 4.011, -8.417], [6.028, 4.011, -8.417], [6.008, 8.025, -8.686], [2.022, 8.024, -8.685], [8.028, -0.002, -7.267], [4.015, -0.002, -7.241], [4.014, 4.012, -6.982], [8.028, 4.012, -6.952], [4.014, 6.076, -5.692], [4.014, 1.948, -5.692], [8.028, 6.092, -5.686], [8.028, 1.933, -5.686], [6.021, 2.007, -4.257], [6.021, 6.021, -4.257], [2.007, 2.007, -4.257], [2.007, 6.021, -4.257], [6.021, 4.014, -2.838], [6.021, 0.0, -2.838], [2.007, 4.014, -2.838], [2.007, 0.0, -2.838], [0.0, 0.0, -1.419], [0.0, 4.014, -1.419], [4.014, 0.0, -1.419], [4.014, 4.014, -1.419], [0.0, 2.007, 0.0], [0.0, 6.021, 0.0], [4.014, 2.007, 0.0], [4.014, 6.021, 0.0], [2.007, 6.021, 1.419], [2.007, 2.007, 1.419], [6.021, 6.021, 1.419], [6.021, 2.007, 1.419], [2.007, 0.0, 2.838], [2.007, 4.014, 2.838], [6.021, 0.0, 2.838], [6.021, 4.014, 2.838], [4.014, 4.014, 4.257], [4.014, 0.0, 4.257], [8.028, 4.014, 4.257], [8.028, 0.0, 4.257], [4.043, 6.021, 5.68], [3.981, 2.007, 5.68], [7.995, 6.021, 5.68], [8.057, 2.007, 5.68], [6.019, 2.009, 7.036], [2.005, 6.023, 7.037], [6.019, 6.024, 7.152], [2.005, 2.01, 7.154], [6.017, 3.958, 8.555], [2.003, 4.076, 8.557], [6.017, 0.061, 8.556], [2.003, 7.972, 8.556], [8.023, 4.021, 10.267], [4.01, 0.003, 10.267], [4.009, 4.022, 10.267], [8.022, 0.003, 10.267], [6.016, 2.013, 10.411], [2.002, 6.027, 10.416], [3.979, 2.013, 11.729], [7.994, 6.026, 11.735], [0.024, 2.013, 11.729], [4.036, 6.026, 11.736], [6.015, 4.05, 12.018], [6.015, 8.004, 12.018], [2.002, 3.979, 12.017], [2.002, 0.046, 12.017], [4.012, 4.028, 14.058], [8.018, 4.028, 14.058], [8.018, -0.0, 14.058], [4.012, -0.001, 14.058], [6.015, 2.013, 13.931], [2.001, 6.027, 13.925], [6.015, 6.027, 14.006], [2.001, 2.013, 14.01], [2.001, -0.012, 16.048], [4.002, 6.027, 16.037], [2.001, 4.039, 16.047], [4.017, 2.013, 16.013], [6.015, 0.015, 16.068], [8.027, 6.027, 16.036], [6.015, 4.011, 16.07], [8.012, 2.014, 16.015], [3.983, 0.038, 18.051], [2.001, 6.027, 18.074], [3.981, 3.988, 18.051], [2.001, 2.013, 18.063], [8.046, 0.037, 18.051], [6.015, 6.027, 18.033], [8.048, 3.99, 18.051], [6.015, 2.013, 18.076], [2.001, -0.027, 20.115], [4.025, 6.027, 20.0], [2.001, 4.054, 20.117], [3.979, 2.014, 20.113], [6.015, 0.02, 20.02], [8.004, 6.027, 20.001], [6.015, 4.007, 20.019], [8.05, 2.013, 20.112]]}}, {"contact_face": "(100)", "contact_strains_percent": [-0.3, -0.3], "area_angstrom2": 80.6, "formula": "Al53As45Pt55Sn15", "electron_barrier_eV": 1.17, "hole_barrier_eV": 0.83, "interface_energy_J_per_m2": 0.09, "k_mesh": [4, 4, 1], "largest_force_eV_per_angstrom": 0.056, "relaxation_settled": true, "thickest_mixed_layer_angstrom": 3.6, "contact_atoms": 70, "contact_atoms_over_3.6_angstrom_from_the_semiconductors": 32, "structure_from_the_learned_potential": {"lattice_angstrom": [[4.014, 8.028, 0.0], [-8.028, 4.014, 0.0], [0.734, 4.368, 41.551]], "species": ["Sn", "Sn", "Sn", "Sn", "Sn", "Pt", "Pt", "Pt", "Pt", "Pt", "Pt", "Pt", "Pt", "Pt", "Al", "Al", "Al", "Al", "Pt", "Pt", "As", "Al", "Pt", "Pt", "Al", "Pt", "Al", "Pt", "As", "As", "As", "As", "Al", "Al", "Al", "Al", "Al", "As", "As", "As", "As", "As", "Al", "Al", "Al", "Al", "Al", "As", "As", "As", "As", "As", "Al", "Al", "Al", "Al", "Al", "As", "As", "As", "As", "As", "Al", "Al", "Al", "Al", "Al", "As", "As", "As", "As", "As", "Al", "Al", "Al", "Al", "Al", "As", "As", "As", "As", "As", "Al", "Al", "Al", "Al", "Al", "As", "As", "As", "As", "As", "Al", "Al", "Al", "Al", "Al", "As", "As", "As", "As", "As", "Al", "Al", "Al", "Al", "Al", "As", "As", "Pt", "Pt", "As", "Pt", "As", "Pt", "As", "Pt", "Al", "Pt", "Al", "Pt", "Al", "Pt", "Al", "Pt", "Pt", "Pt", "Pt", "Al", "Al", "Pt", "Pt", "Sn", "Sn", "Pt", "Sn", "Sn", "Sn", "Pt", "Pt", "Pt", "Pt", "Pt", "Pt", "Pt", "Pt", "Pt", "Pt", "Sn", "Sn", "Sn", "Sn", "Sn", "Pt", "Pt", "Pt", "Pt", "Pt", "Pt", "Pt", "Pt", "Pt", "Pt", "Pt", "Pt", "Pt", "Pt", "Pt"], "cartesian_positions_angstrom": [[-0.439, 5.231, -16.962], [-3.61, 2.85, -16.864], [-3.012, 8.487, -16.9], [-6.07, 5.987, -16.712], [2.845, 7.716, -16.439], [-0.957, 2.414, -16.638], [2.357, 4.707, -16.709], [-2.59, 11.127, -16.855], [-0.323, 8.284, -16.654], [-3.335, 5.803, -16.616], [0.968, 6.456, -14.931], [-4.822, 4.077, -14.894], [0.734, 3.264, -14.586], [-1.568, 4.759, -14.667], [-1.444, 7.295, -14.604], [-1.695, 1.981, -14.229], [-2.579, 10.385, -14.45], [2.7, 4.861, -14.186], [3.216, 7.616, -13.53], [-0.223, 9.387, -13.942], [-6.716, 5.087, -13.66], [-3.558, 5.933, -13.76], [-3.195, 8.413, -13.124], [-3.012, 3.61, -12.629], [0.862, 7.586, -12.659], [-5.464, 6.935, -12.512], [-0.492, 4.012, -12.428], [-0.011, 1.748, -11.66], [-4.116, 10.194, -11.482], [-0.055, 9.773, -11.416], [-3.891, 5.521, -11.154], [0.047, 5.953, -11.084], [-1.862, 2.044, -10.129], [-6.211, 6.014, -10.061], [-2.1, 10.105, -10.05], [-1.979, 6.101, -9.771], [2.093, 5.964, -9.807], [-1.995, 3.971, -8.52], [-5.992, 7.937, -8.491], [-2.04, 8.152, -8.499], [-6.047, 4.028, -8.56], [2.025, 8.08, -8.55], [0.001, 3.997, -7.091], [-4.021, 4.004, -7.138], [-4.018, 8.012, -7.058], [4.005, 8.03, -7.111], [0.021, 8.063, -7.123], [-0.002, 10.048, -5.678], [-4.006, 5.993, -5.676], [-4.023, 10.039, -5.673], [0.005, 1.995, -5.667], [-0.001, 6.037, -5.7], [2.007, 6.021, -4.257], [-2.007, 2.007, -4.257], [-2.007, 6.021, -4.257], [-2.007, 10.034, -4.257], [-6.021, 6.021, -4.257], [2.007, 8.028, -2.838], [-2.007, 4.014, -2.838], [-2.007, 8.028, -2.838], [-6.021, 4.014, -2.838], [2.007, 4.014, -2.838], [-4.014, 8.028, -1.419], [4.014, 8.028, -1.419], [0.0, 4.014, -1.419], [0.0, 8.028, -1.419], [-4.014, 4.014, -1.419], [-4.014, 10.034, 0.0], [0.0, 2.007, 0.0], [0.0, 6.021, 0.0], [-4.014, 2.007, 0.0], [-4.014, 6.021, 0.0], [-2.007, 6.021, 1.419], [-2.007, 10.034, 1.419], [-6.021, 6.021, 1.419], [2.007, 6.021, 1.419], [-2.007, 2.007, 1.419], [-2.007, 8.028, 2.838], [-6.021, 4.014, 2.838], [2.007, 4.014, 2.838], [2.007, 8.028, 2.838], [-2.007, 4.014, 2.838], [0.0, 4.014, 4.257], [0.0, 8.028, 4.257], [-4.014, 4.014, 4.257], [-4.014, 8.028, 4.257], [0.0, 0.0, 4.257], [0.004, 6.027, 5.708], [-4.047, 2.015, 5.676], [-3.99, 6.001, 5.676], [-4.006, 10.029, 5.675], [-0.007, 2.014, 5.679], [-6.003, 5.997, 7.073], [-2.042, 2.076, 7.069], [2.035, 6.038, 7.112], [-2.023, 9.99, 7.12], [-2.009, 6.003, 7.138], [-5.927, 7.993, 8.453], [2.032, 8.123, 8.461], [-6.08, 3.976, 8.515], [-2.023, 7.996, 8.596], [-1.942, 4.006, 8.613], [-4.05, 4.19, 9.87], [0.068, 7.737, 9.871], [-0.043, 0.268, 10.041], [0.197, 3.904, 10.015], [-3.99, 8.141, 10.112], [3.089, 6.192, 11.13], [-5.182, 6.148, 11.246], [0.603, 5.851, 11.43], [0.452, 2.02, 11.712], [-1.454, 10.427, 11.716], [-0.231, 8.44, 12.214], [-1.904, 1.218, 12.225], [-3.901, 4.299, 12.321], [-1.712, 5.743, 12.256], [-3.473, 7.402, 12.588], [-3.703, 9.808, 13.304], [-1.562, 3.301, 13.377], [-6.179, 4.545, 13.455], [2.076, 7.128, 13.562], [0.62, 4.82, 13.771], [-1.379, 10.021, 14.238], [-0.065, 7.848, 14.734], [0.736, 2.468, 14.689], [-5.213, 8.531, 14.733], [-4.467, 5.883, 14.784], [-1.538, 5.709, 14.751], [-3.449, 3.621, 14.959], [-1.512, 1.274, 15.0], [-3.699, 11.6, 15.214], [-3.475, 1.669, 16.425], [-6.105, 5.22, 16.803], [-3.062, 6.832, 16.804], [-0.279, 6.821, 16.938], [2.385, 6.315, 16.66], [-2.217, 9.948, 16.801], [-0.418, 3.968, 16.744], [0.675, 2.404, 18.814], [-1.782, 5.577, 18.884], [-4.096, 8.777, 18.384], [1.509, 8.086, 18.614], [-4.836, 3.272, 18.61], [-2.098, 2.827, 18.478], [-4.548, 6.009, 18.88], [1.104, 5.15, 18.729], [-1.272, 8.471, 18.878], [-3.745, 11.648, 18.372], [-0.539, 4.0, 20.765], [-2.905, 7.259, 20.752], [2.716, 6.486, 20.585], [0.293, 9.633, 20.734], [-6.201, 4.753, 20.69], [-1.016, 1.218, 20.703], [-3.268, 4.245, 20.824], [-5.65, 7.804, 20.757], [-0.041, 6.763, 20.788], [-2.629, 10.102, 20.703], [0.672, 2.414, 22.618], [-1.71, 5.634, 22.812], [-4.127, 8.84, 22.841], [1.46, 8.038, 22.744], [-4.96, 3.213, 22.8], [-2.039, 2.916, 23.017], [-4.536, 6.011, 22.612], [1.092, 5.256, 22.845], [-1.35, 8.455, 22.696], [-3.802, 11.622, 22.722]]}, "structure_relaxed_in_r2scan": {"lattice_angstrom": [[4.014, 8.028, 0.0], [-8.028, 4.014, 0.0], [0.796, 4.367, 41.554]], "species": ["Sn", "Sn", "Sn", "Sn", "Sn", "Pt", "Pt", "Pt", "Pt", "Pt", "Pt", "Pt", "Pt", "Pt", "Al", "Al", "Al", "Al", "Pt", "Pt", "As", "Al", "Pt", "Pt", "Al", "Pt", "Al", "Pt", "As", "As", "As", "As", "Al", "Al", "Al", "Al", "Al", "As", "As", "As", "As", "As", "Al", "Al", "Al", "Al", "Al", "As", "As", "As", "As", "As", "Al", "Al", "Al", "Al", "Al", "As", "As", "As", "As", "As", "Al", "Al", "Al", "Al", "Al", "As", "As", "As", "As", "As", "Al", "Al", "Al", "Al", "Al", "As", "As", "As", "As", "As", "Al", "Al", "Al", "Al", "Al", "As", "As", "As", "As", "As", "Al", "Al", "Al", "Al", "Al", "As", "As", "As", "As", "As", "Al", "Al", "Al", "Al", "Al", "As", "As", "Pt", "Pt", "As", "Pt", "As", "Pt", "As", "Pt", "Al", "Pt", "Al", "Pt", "Al", "Pt", "Al", "Pt", "Pt", "Pt", "Pt", "Al", "Al", "Pt", "Pt", "Sn", "Sn", "Pt", "Sn", "Sn", "Sn", "Pt", "Pt", "Pt", "Pt", "Pt", "Pt", "Pt", "Pt", "Pt", "Pt", "Sn", "Sn", "Sn", "Sn", "Sn", "Pt", "Pt", "Pt", "Pt", "Pt", "Pt", "Pt", "Pt", "Pt", "Pt", "Pt", "Pt", "Pt", "Pt", "Pt"], "cartesian_positions_angstrom": [[-0.486, 5.254, -16.972], [-3.618, 2.809, -16.777], [-3.101, 8.463, -16.836], [-6.097, 5.998, -16.705], [2.827, 7.727, -16.469], [-0.957, 2.434, -16.692], [2.252, 4.803, -16.663], [-2.617, 11.103, -16.833], [-0.385, 8.246, -16.7], [-3.333, 5.747, -16.582], [0.964, 6.622, -14.863], [-4.882, 4.074, -14.85], [0.694, 3.198, -14.6], [-1.464, 4.904, -14.595], [-1.491, 7.373, -14.593], [-1.622, 1.988, -14.269], [-2.576, 10.34, -14.457], [2.585, 4.876, -14.167], [3.228, 7.606, -13.486], [-0.126, 9.377, -14.083], [-6.756, 5.039, -13.619], [-3.577, 5.955, -13.83], [-3.297, 8.443, -13.126], [-2.954, 3.609, -12.708], [0.876, 7.634, -12.562], [-5.523, 6.908, -12.507], [-0.443, 3.978, -12.407], [-0.034, 1.732, -11.577], [-4.112, 10.189, -11.437], [-0.008, 9.769, -11.464], [-3.857, 5.521, -11.222], [0.049, 5.93, -11.075], [-1.872, 2.008, -10.063], [-6.183, 6.023, -10.058], [-2.049, 10.102, -10.074], [-1.977, 6.102, -9.78], [2.078, 5.95, -9.792], [-2.001, 3.975, -8.52], [-5.978, 7.926, -8.483], [-2.024, 8.155, -8.51], [-6.026, 4.03, -8.576], [2.032, 8.059, -8.516], [0.004, 3.992, -7.098], [-4.015, 4.004, -7.127], [-3.999, 8.015, -7.06], [4.026, 8.027, -7.104], [0.014, 8.053, -7.11], [-0.003, 10.043, -5.676], [-4.005, 5.997, -5.675], [-4.017, 10.037, -5.671], [0.007, 1.997, -5.667], [-0.002, 6.025, -5.698], [2.007, 6.021, -4.257], [-2.007, 2.007, -4.257], [-2.007, 6.021, -4.257], [-2.007, 10.034, -4.257], [-6.021, 6.021, -4.257], [2.007, 8.028, -2.838], [-2.007, 4.014, -2.838], [-2.007, 8.028, -2.838], [-6.021, 4.014, -2.838], [2.007, 4.014, -2.838], [-4.014, 8.028, -1.419], [4.014, 8.028, -1.419], [0.0, 4.014, -1.419], [0.0, 8.028, -1.419], [-4.014, 4.014, -1.419], [-4.014, 10.034, 0.0], [0.0, 2.007, 0.0], [0.0, 6.021, 0.0], [-4.014, 2.007, 0.0], [-4.014, 6.021, 0.0], [-2.007, 6.021, 1.419], [-2.007, 10.034, 1.419], [-6.021, 6.021, 1.419], [2.007, 6.021, 1.419], [-2.007, 2.007, 1.419], [-2.007, 8.028, 2.838], [-6.021, 4.014, 2.838], [2.007, 4.014, 2.838], [2.007, 8.028, 2.838], [-2.007, 4.014, 2.838], [0.0, 4.014, 4.257], [0.0, 8.028, 4.257], [-4.014, 4.014, 4.257], [-4.014, 8.028, 4.257], [0.0, 0.0, 4.257], [-0.021, 6.026, 5.697], [-4.054, 2.014, 5.669], [-3.985, 6.003, 5.674], [-4.01, 10.031, 5.675], [-0.023, 2.014, 5.666], [-6.015, 5.998, 7.039], [-2.053, 2.081, 7.063], [2.01, 6.043, 7.084], [-2.023, 9.978, 7.12], [-2.015, 5.988, 7.157], [-5.96, 8.0, 8.409], [2.009, 8.123, 8.437], [-6.075, 3.988, 8.488], [-2.019, 7.986, 8.619], [-1.957, 3.989, 8.64], [-4.078, 4.137, 9.892], [0.079, 7.758, 9.91], [-0.039, 0.208, 9.967], [0.203, 3.887, 10.026], [-4.045, 8.114, 10.059], [3.11, 6.176, 11.076], [-5.166, 6.243, 11.308], [0.633, 5.833, 11.436], [0.442, 1.918, 11.647], [-1.37, 10.452, 11.715], [-0.158, 8.453, 12.262], [-1.864, 1.238, 12.259], [-3.867, 4.379, 12.318], [-1.646, 5.692, 12.271], [-3.361, 7.405, 12.631], [-3.67, 9.828, 13.21], [-1.55, 3.336, 13.38], [-6.175, 4.518, 13.456], [2.064, 7.154, 13.596], [0.604, 4.869, 13.85], [-1.375, 9.974, 14.298], [-0.053, 7.84, 14.781], [0.744, 2.475, 14.696], [-5.182, 8.58, 14.69], [-4.478, 5.916, 14.76], [-1.545, 5.706, 14.819], [-3.496, 3.626, 14.899], [-1.471, 1.288, 14.994], [-3.685, 11.536, 15.18], [-3.398, 1.718, 16.431], [-6.065, 5.194, 16.789], [-3.072, 6.831, 16.8], [-0.269, 6.866, 16.996], [2.36, 6.305, 16.659], [-2.196, 9.932, 16.841], [-0.44, 3.972, 16.757], [0.647, 2.355, 18.787], [-1.802, 5.605, 18.904], [-4.115, 8.796, 18.37], [1.502, 8.09, 18.672], [-4.847, 3.301, 18.592], [-2.112, 2.853, 18.507], [-4.573, 6.042, 18.884], [1.078, 5.113, 18.727], [-1.301, 8.492, 18.942], [-3.763, 11.63, 18.34], [-0.52, 3.988, 20.762], [-2.923, 7.264, 20.766], [2.723, 6.481, 20.568], [0.331, 9.646, 20.713], [-6.177, 4.781, 20.707], [-0.948, 1.176, 20.722], [-3.28, 4.239, 20.824], [-5.627, 7.837, 20.798], [-0.03, 6.722, 20.796], [-2.653, 10.158, 20.777], [0.674, 2.412, 22.667], [-1.701, 5.639, 22.84], [-4.077, 8.799, 22.916], [1.476, 8.048, 22.711], [-4.972, 3.214, 22.821], [-2.038, 2.917, 22.957], [-4.533, 6.005, 22.632], [1.124, 5.249, 22.868], [-1.318, 8.445, 22.664], [-3.824, 11.61, 22.838]]}}, {"contact_face": "(110)", "contact_strains_percent": [-0.3, -6.0], "area_angstrom2": 64.4, "formula": "Al39As32Pt41Sn12", "electron_barrier_eV": 1.04, "hole_barrier_eV": 0.96, "interface_energy_J_per_m2": 0.04, "rough_electron_barriers_at_the_semiconductors_upper_and_lower_faces_from_the_field_in_its_middle_eV": [1.23, 0.84], "k_mesh": [6, 2, 1], "largest_force_eV_per_angstrom": 0.048, "relaxation_settled": true, "thickest_mixed_layer_angstrom": 3.2, "contact_atoms": 53, "contact_atoms_over_3.6_angstrom_from_the_semiconductors": 26, "structure_from_the_learned_potential": {"lattice_angstrom": [[4.014, 4.014, 0.0], [-8.028, 8.028, 0.0], [-2.707, 3.366, 37.997]], "species": ["Pt", "Pt", "Pt", "Pt", "Pt", "Pt", "Sn", "Sn", "Pt", "Sn", "Pt", "Pt", "Pt", "Pt", "Pt", "Pt", "Pt", "Al", "Pt", "Al", "Al", "Al", "Al", "Al", "As", "As", "As", "As", "Al", "Al", "Al", "Al", "As", "As", "As", "As", "Al", "Al", "Al", "Al", "As", "As", "As", "As", "Al", "Al", "Al", "Al", "As", "As", "As", "As", "Al", "Al", "Al", "Al", "As", "As", "As", "As", "Al", "Al", "Al", "Al", "As", "As", "As", "As", "Al", "Al", "Al", "Al", "As", "As", "As", "As", "Al", "Al", "Al", "Al", "As", "As", "Pt", "Pt", "As", "As", "Al", "Pt", "Al", "Pt", "Al", "Pt", "Pt", "Al", "Pt", "Pt", "Al", "Sn", "Pt", "Pt", "Pt", "Pt", "Sn", "Sn", "Pt", "Pt", "Sn", "Sn", "Sn", "Pt", "Pt", "Pt", "Pt", "Pt", "Pt", "Pt", "Pt", "Pt", "Sn", "Sn", "Sn", "Pt", "Pt", "Pt"], "cartesian_positions_angstrom": [[-4.614, 6.229, -15.065], [0.122, 5.568, -14.835], [-2.647, 8.304, -14.969], [0.724, 0.819, -14.758], [-1.888, 3.525, -14.779], [2.78, 2.836, -14.706], [-2.255, 5.996, -13.58], [-4.879, 8.492, -13.455], [-0.282, 8.052, -13.375], [0.388, 3.22, -13.298], [2.328, 5.14, -13.192], [-2.646, 10.489, -13.199], [0.676, 0.857, -11.768], [-0.131, 5.689, -11.792], [-4.974, 10.62, -11.62], [-3.98, 6.29, -11.514], [-1.884, 8.4, -11.082], [-3.217, 3.813, -11.136], [-0.816, 3.054, -10.829], [2.065, 4.895, -10.69], [-6.527, 6.742, -10.689], [-4.319, 8.527, -10.478], [-1.849, 6.04, -10.038], [1.419, 2.097, -9.764], [-1.921, 3.977, -8.676], [-2.008, 8.024, -8.554], [-6.036, 7.992, -8.519], [1.934, 4.033, -8.387], [-3.965, 3.994, -7.226], [-3.999, 7.978, -7.103], [3.967, 4.009, -7.056], [-0.063, 4.073, -7.048], [-0.008, 2.023, -5.676], [-0.018, 6.079, -5.679], [-3.988, 5.968, -5.714], [-4.009, 10.003, -5.69], [-2.007, 10.034, -4.257], [2.007, 2.007, -4.257], [-2.007, 2.007, -4.257], [-2.007, 6.021, -4.257], [-6.021, 8.028, -2.838], [2.007, 4.014, -2.838], [-2.007, 4.014, -2.838], [-2.007, 8.028, -2.838], [0.0, 8.028, -1.419], [-4.014, 8.028, -1.419], [0.0, 0.0, -1.419], [0.0, 4.014, -1.419], [-4.014, 6.021, 0.0], [-4.014, 10.034, 0.0], [0.0, 2.007, 0.0], [0.0, 6.021, 0.0], [-2.007, 2.007, 1.419], [-2.007, 6.021, 1.419], [-2.007, 10.034, 1.419], [2.007, 2.007, 1.419], [-2.007, 4.014, 2.838], [-2.007, 8.028, 2.838], [-6.021, 8.028, 2.838], [2.007, 4.014, 2.838], [0.0, 0.0, 4.257], [0.0, 4.014, 4.257], [-4.014, 4.014, 4.257], [-4.014, 8.028, 4.257], [-0.047, 2.007, 5.686], [0.001, 6.021, 5.687], [-4.028, 6.018, 5.689], [-3.958, 10.036, 5.655], [-5.996, 10.013, 6.981], [-2.012, 6.035, 7.094], [-1.996, 10.026, 7.167], [1.966, 6.03, 7.171], [2.019, 3.904, 8.46], [-5.913, 8.107, 8.492], [-2.061, 7.985, 8.574], [-2.075, 4.085, 8.58], [-7.948, 8.072, 9.824], [-0.018, 3.769, 9.928], [-4.136, 4.252, 10.049], [-4.024, 8.005, 10.168], [0.977, 5.793, 11.091], [-3.035, 10.102, 11.286], [-0.617, 1.867, 11.39], [-4.551, 6.12, 11.65], [-6.276, 9.7, 11.907], [-2.214, 5.654, 12.228], [3.157, 3.571, 12.444], [-0.369, 7.323, 12.455], [-0.026, 3.399, 13.328], [1.606, 5.344, 13.496], [-5.37, 8.004, 13.587], [-2.962, 7.418, 13.839], [-3.184, 10.326, 13.912], [-4.878, 5.126, 14.06], [-2.206, 4.052, 14.277], [1.916, 2.26, 14.448], [-0.77, 6.024, 14.67], [-0.272, 0.633, 15.005], [0.512, 4.254, 15.856], [-4.4, 8.715, 16.008], [-3.503, 5.82, 16.062], [-1.606, 7.802, 16.215], [-6.065, 6.528, 16.467], [-2.915, 3.059, 16.663], [2.822, 3.514, 17.206], [0.835, 1.571, 17.203], [0.324, 3.971, 18.548], [-2.342, 6.605, 18.555], [-4.86, 9.18, 18.666], [-1.622, 1.909, 18.585], [-4.284, 4.614, 18.464], [-6.957, 7.229, 18.782], [0.74, 1.646, 20.073], [-1.988, 4.31, 20.019], [-4.55, 6.858, 20.145], [2.688, 3.62, 20.126], [-0.007, 6.321, 20.043], [-2.525, 8.825, 20.131], [-1.682, 1.975, 21.557], [-4.255, 4.542, 21.693], [-6.932, 7.224, 21.62], [0.301, 3.989, 21.566], [-2.249, 6.532, 21.71], [-4.906, 9.253, 21.57]]}, "structure_relaxed_in_r2scan": {"lattice_angstrom": [[4.014, 4.014, 0.0], [-8.028, 8.028, 0.0], [-2.764, 3.359, 38.022]], "species": ["Pt", "Pt", "Pt", "Pt", "Pt", "Pt", "Sn", "Sn", "Pt", "Sn", "Pt", "Pt", "Pt", "Pt", "Pt", "Pt", "Pt", "Al", "Pt", "Al", "Al", "Al", "Al", "Al", "As", "As", "As", "As", "Al", "Al", "Al", "Al", "As", "As", "As", "As", "Al", "Al", "Al", "Al", "As", "As", "As", "As", "Al", "Al", "Al", "Al", "As", "As", "As", "As", "Al", "Al", "Al", "Al", "As", "As", "As", "As", "Al", "Al", "Al", "Al", "As", "As", "As", "As", "Al", "Al", "Al", "Al", "As", "As", "As", "As", "Al", "Al", "Al", "Al", "As", "As", "Pt", "Pt", "As", "As", "Al", "Pt", "Al", "Pt", "Al", "Pt", "Pt", "Al", "Pt", "Pt", "Al", "Sn", "Pt", "Pt", "Pt", "Pt", "Sn", "Sn", "Pt", "Pt", "Sn", "Sn", "Sn", "Pt", "Pt", "Pt", "Pt", "Pt", "Pt", "Pt", "Pt", "Pt", "Sn", "Sn", "Sn", "Pt", "Pt", "Pt"], "cartesian_positions_angstrom": [[-4.558, 6.195, -15.05], [0.131, 5.597, -14.855], [-2.62, 8.28, -14.944], [0.745, 0.887, -14.753], [-1.828, 3.54, -14.759], [2.882, 2.816, -14.743], [-2.223, 6.011, -13.51], [-4.86, 8.48, -13.443], [-0.205, 8.018, -13.311], [0.387, 3.204, -13.226], [2.311, 5.096, -13.246], [-2.627, 10.497, -13.203], [0.64, 0.841, -11.782], [-0.08, 5.664, -11.751], [-4.958, 10.58, -11.641], [-3.996, 6.277, -11.506], [-1.912, 8.427, -11.089], [-3.266, 3.806, -11.015], [-0.825, 3.09, -10.796], [2.115, 4.878, -10.706], [-6.546, 6.758, -10.67], [-4.308, 8.502, -10.466], [-1.863, 6.063, -10.035], [1.455, 2.074, -9.787], [-1.985, 4.024, -8.644], [-2.0, 8.044, -8.544], [-6.028, 7.988, -8.507], [1.932, 4.032, -8.402], [-3.987, 4.016, -7.178], [-3.99, 7.988, -7.095], [3.956, 4.001, -7.062], [-0.067, 4.06, -7.07], [-0.011, 2.019, -5.682], [-0.023, 6.064, -5.678], [-3.994, 5.988, -5.689], [-4.008, 10.008, -5.682], [-2.007, 10.034, -4.257], [2.007, 2.007, -4.257], [-2.007, 2.007, -4.257], [-2.007, 6.021, -4.257], [-6.021, 8.028, -2.838], [2.007, 4.014, -2.838], [-2.007, 4.014, -2.838], [-2.007, 8.028, -2.838], [0.0, 8.028, -1.419], [-4.014, 8.028, -1.419], [0.0, 0.0, -1.419], [0.0, 4.014, -1.419], [-4.014, 6.021, 0.0], [-4.014, 10.034, 0.0], [0.0, 2.007, 0.0], [0.0, 6.021, 0.0], [-2.007, 2.007, 1.419], [-2.007, 6.021, 1.419], [-2.007, 10.034, 1.419], [2.007, 2.007, 1.419], [-2.007, 4.014, 2.838], [-2.007, 8.028, 2.838], [-6.021, 8.028, 2.838], [2.007, 4.014, 2.838], [0.0, 0.0, 4.257], [0.0, 4.014, 4.257], [-4.014, 4.014, 4.257], [-4.014, 8.028, 4.257], [-0.03, 2.007, 5.68], [0.005, 6.022, 5.68], [-4.033, 6.02, 5.686], [-3.948, 10.035, 5.652], [-5.979, 10.014, 6.984], [-2.012, 6.032, 7.082], [-1.996, 10.024, 7.172], [1.982, 6.032, 7.152], [2.026, 3.912, 8.452], [-5.913, 8.109, 8.499], [-2.046, 7.977, 8.578], [-2.064, 4.079, 8.55], [-7.96, 8.135, 9.828], [-0.008, 3.795, 9.908], [-4.106, 4.219, 10.05], [-4.019, 8.004, 10.15], [0.966, 5.841, 11.055], [-3.059, 10.126, 11.259], [-0.623, 1.92, 11.42], [-4.593, 6.119, 11.632], [-6.276, 9.714, 11.944], [-2.234, 5.657, 12.121], [3.132, 3.592, 12.458], [-0.412, 7.285, 12.474], [-0.009, 3.439, 13.389], [1.597, 5.374, 13.51], [-5.348, 8.007, 13.577], [-2.952, 7.391, 13.821], [-3.144, 10.332, 13.859], [-4.862, 5.106, 14.06], [-2.268, 4.089, 14.167], [1.919, 2.246, 14.491], [-0.795, 5.998, 14.665], [-0.286, 0.652, 14.998], [0.48, 4.252, 15.861], [-4.352, 8.715, 15.985], [-3.509, 5.817, 16.052], [-1.605, 7.788, 16.182], [-6.061, 6.54, 16.42], [-2.892, 3.063, 16.593], [2.818, 3.433, 17.153], [0.754, 1.563, 17.217], [0.313, 3.958, 18.546], [-2.329, 6.606, 18.554], [-4.894, 9.167, 18.651], [-1.677, 1.847, 18.556], [-4.276, 4.572, 18.416], [-6.962, 7.233, 18.739], [0.721, 1.633, 20.076], [-1.97, 4.317, 19.971], [-4.575, 6.825, 20.148], [2.683, 3.602, 20.162], [0.029, 6.333, 20.111], [-2.567, 8.816, 20.108], [-1.673, 1.962, 21.588], [-4.286, 4.547, 21.705], [-6.963, 7.22, 21.632], [0.267, 3.957, 21.585], [-2.253, 6.529, 21.718], [-4.925, 9.216, 21.582]]}}], "notes_on_the_results": {"notes": ["in 2 of its 3 cells the two crystals have mixed, so the interface isn't abrupt: the barrier there is that of the mixed layer found, and not of the contact's own crystal and face, and the interface energy includes the heat of that reaction, as far as this thin cell and short search let it go", "the search could add or remove atoms at the chemical potentials given, as if from a reservoir, and the interface energy includes what that gained; had the two crystals been their only source, with pure elements left over, the same cells would give 0.77 J/m², or less if those elements reacted in turn"]}, "run_times": ["structure search with the learned potential PET-MAD, 3 runs (119 to 168 atoms): 500 to 810 s each on 16 vCPUs (AMD EPYC).", "r²SCAN relaxation in our DFT code, 3 runs (119 to 168 atoms): 139 to 333 s each on 16 vCPUs (AMD EPYC, Intel Xeon).", "r²SCAN single point in our DFT code (119 atoms): 1,035 s on 16 vCPUs (AMD EPYC).", "r²SCAN single point in our DFT code (168 atoms): 181 s on 60 vCPUs (AMD EPYC).", "r²SCAN single point in our DFT code (124 atoms): 367 s on 16 vCPUs (AMD EPYC)."]}